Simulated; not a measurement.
{"formula": "YBi2InO6", "space_group": "P2_1/c", "property": "refractive index and optical absorption", "method": {"name": "r²SCAN with spin–orbit coupling, by independent particles, with the shift that would give HSE06's gap without the coupling, and without excitons, local fields or phonons", "program": "dft", "known_error": "In our tests it missed 15 measured gaps of compounds of Tl, Pb or Bi by 0.4 eV on average, mostly too low, and eight refractive indices were 4% too high."}, "notes": ["Each transition is smeared by 0.1 eV, which limits how well an onset is placed.", "The remaining notes are on the crystal's structure and ground state.", "With spin–orbit coupling a gap in r²SCAN is usually too narrow, so it needn't be nearer the real one than the gap without."], "values": {"refractive_index_at_long_wavelengths": 2.31, "electronic_permittivity": 5.35, "refractive_index_at_589_nm": 2.42, "refractive_index_at_589_nm_by_polarisation": {"along b": 2.38, "at 48° from c": 2.42, "at 13° from a": 2.46}, "birefringence_at_long_wavelengths": 0.072, "birefringence_at_589_nm": 0.08, "abbe_number": 17, "onset_of_direct_absorption_at_1_per_μm_eV": 3.65, "onset_above_band_gap_eV": 0.02, "onset_of_direct_absorption_at_10_per_μm_eV": 3.92, "direct_absorption_at_589_nm_per_μm": 0, "efficiency_of_an_ideal_solar_cell_0.5_μm_thick_by_direct_absorption_percent": 0.7}, "structure": {"cell": {"a": 5.666, "b": 6.14, "c": 10.007, "beta": 124.36}, "sites": [["Y", "2a", 0, 0, 0], ["Bi", "4e", 0.2351, 0.0351, 0.7475], ["In", "2d", 0.5, 0, 0.5], ["O", "4e", 0.1117, 0.1774, 0.4399], ["O", "4e", 0.2729, 0.6872, 0.4354], ["O", "4e", 0.3957, 0.0491, 0.2554]], "relaxed_in": "r²SCAN", "starting_structure": "a calculated one from the Alexandria database"}, "ground_state": {"method": "r²SCAN", "program": "dft", "energy_above_hull_meV_per_atom": 57, "magnetic_order": "none"}, "notes_on_the_results": {"notes": ["Every transition is moved up by 0.66 eV, which without the coupling would make the least direct gap 4.05 eV, as in HSE06. The coupling narrows r²SCAN's least direct gap by 0.40 eV, to 2.99 eV, which the shift makes 3.65 eV. It narrows r²SCAN's band gap by 0.39 eV, and the same change turns the 4.01 eV in HSE06 into 3.63 eV.", "The polarisations' onsets lie close together: their spread, from where one reaches 1 per μm to where all do, is 0.04 eV.", "Up to 11 eV, the mean ε₂, smoothed, has peaks of 6.8 at 5.6 eV and 6.3 at 7.2 eV.", "Without the coupling, by the same functional and shift, absorption would reach 1 per μm at 4.10 eV, which is 0.09 eV above its band gap of 4.01 eV; the spread between polarisations would be 0.16 eV; the index at 589 nm would be 2.35; the Abbe number would be 21.0; a film's efficiency would be 0.0%.", "The remaining notes are on the crystal's structure and ground state.", "Without spin–orbit coupling, a wide gap in r²SCAN of an oxide of Bi is typically within about 10% of the measured edge of absorption."]}, "run_times": {"this_property": ["r²SCAN single point (20 atoms, 36 k-points): 13 s on 4 vCPUs (AMD EPYC).", "HSE06 single point with band energies (20 atoms, 24 k-points, bands at 7 k-points): 33 s on 16 vCPUs (AMD EPYC).", "r²SCAN+SOC single point with band energies (20 atoms, 36 k-points, with a search for the band edges over many further k-points): 18 s on 16 vCPUs (AMD EPYC).", "r²SCAN+SOC single point with independent-particle optics (20 atoms, 108 k-points, 864-point k-mesh for the optics, 144 empty bands): 30 min on 32 vCPUs (AMD EPYC).", "r²SCAN single point with independent-particle optics (20 atoms, 108 k-points, 864-point k-mesh for the optics, 72 empty bands): 2.9 min on 16 vCPUs (AMD EPYC).", "r²SCAN single point with independent-particle optics (20 atoms, 60 k-points, 72 empty bands): 9.9 min on 4 vCPUs (AMD EPYC).", "Together these used 18 vCPU-hours."]}}